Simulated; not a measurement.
{"formula": "YCrSnO6", "space_group": "Cc", "property": "band gap and magnetic moments under pressure", "method": {"name": "r²SCAN+U (U = 1 eV on Cr), from cells of slightly less and more volume with the shape and atoms relaxed, at 0 K", "program": "dft", "known_error": "In our tests of r²SCAN on nine mostly stiff crystals without moments, the gap's dE/d ln V was on average 1.0 eV from the measured one and its dE/dP 7 meV per GPa, though a soft crystal's error per GPa can be many times that, and those tests say nothing of a magnet's slopes."}, "notes": ["The slopes leave out spin–orbit coupling, which can change them.", "The remaining notes are on the crystal's structure and ground state.", "r²SCAN+U can choose the wrong magnetic order, or give one to a crystal that really has none.", "With a U, an order of the d orbitals can distort a crystal far more than it really does."], "structure": {"cell": {"a": 5.182, "b": 8.875, "c": 9.619, "beta": 90.51}, "sites": [["Y", "4a", 0, 0.0051, 0], ["Cr", "4a", 0.0004, 0.3311, 0.2506], ["Sn", "4a", 0.4901, 0.1681, 0.2478], ["O", "4a", 0.1184, 0.4821, 0.3598], ["O", "4a", 0.1503, 0.1857, 0.3591], ["O", "4a", 0.1812, 0.1759, 0.8609], ["O", "4a", 0.2841, 0.3285, 0.1383], ["O", "4a", 0.3277, 0.3064, 0.6386], ["O", "4a", 0.3453, 0.0068, 0.6381]], "relaxed_in": "r²SCAN+U (U = 1 eV on Cr)", "starting_structure": "a calculated one from the Open Quantum Materials Database"}, "values": {"gap_slope_with_pressure_meV_per_GPa": -9.2, "gap_slope_with_log_volume_eV": 1.32, "least_direct_gap_slope_with_log_volume_eV": 1.2, "log_moment_slope_with_log_volume": 0.8, "hydrostatic_bulk_modulus_GPa": 143}, "ground_state": {"method": "r²SCAN+U", "program": "dft", "energy_above_hull_meV_per_atom": 173, "band_gap_eV": 0.37, "band_gap_with_spin_orbit_eV": 0.37, "magnetic_order": "ferromagnetic"}, "notes_on_the_results": {"notes": ["With 1% less and more volume (steps of 0.01 in ln V), and the shape and atoms relaxed, in the same magnetic order, the pressure changes by +1.47 and −1.40 GPa, which is a bulk modulus of 143 GPa. Each 1% of volume changes a by 0.22%, b by 0.18% and c by 0.60%, and the angles too.", "The r²SCAN+U gap changes by −12 meV when squeezed and by +14 meV when stretched, so dE/d ln V is 1.32 eV and dE/dP is −9.2 meV per GPa.", "The least direct gap changes by −11 meV when squeezed and by +13 meV when stretched, so its dE/d ln V is 1.20 eV and its dE/dP is −8.4 meV per GPa.", "The integral of the spin density's size, which is 0.20 μB per atom, changes by −0.82% when squeezed and by +0.78% when stretched, so d ln m/d ln V is 0.80. The net moment doesn't change.", "The remaining notes are on the crystal's structure and ground state.", "The crystal's relaxation began in space group P-31c with 18 atoms in the primitive cell, and didn't keep that symmetry.", "In our tests on oxides of tetravalent or pentavalent Cr, so narrow a gap in r²SCAN with a U was typically a quarter of HSE06's. So it may be several times too narrow, though the only one that we could set against measurement was too wide."]}, "run_times": {"this_property": ["r²SCAN+U relaxation in a fixed cell, 7 runs (18 atoms, 180 k-points, spin-polarised): from 31 s (1 step) to 2.1 min (9 steps) on 16 vCPUs (AMD EPYC), summing to 9.1 min.", "r²SCAN+U single point with band energies, 3 runs (18 atoms, 180 k-points, bands at 59 k-points, spin-polarised): 19 to 43 s each on 16 vCPUs (AMD EPYC), summing to 85 s.", "Together these used 2.8 vCPU-hours."]}}